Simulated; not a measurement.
{"formula": "ScHfGe4", "space_group": "Amm2", "property": "electric field gradients and quadrupole couplings", "method": {"name": "r²SCAN", "program": "dft", "known_error": "In our tests on 74 crystals, 83 quadrupole couplings of various elements lay typically 10% from the measured ones, and within 25% four times in five, though small ones can be far off."}, "notes": ["The gradients are for atoms at rest. Vzz is the tensor's principal value of largest size. A coupling is the size of eQVzz/h, for the isotope's tabulated quadrupole moment Q (Stone, IAEA, INDC(NDS)-0833, 2021). A site's number counts its element's sites in the structure's order.", "Spin–orbit coupling is left out, which can move the gradients at and beside Hf. In our tests it moved some heavy elements' by next to nothing, and Bi's in Bi₂Se₃ by over half."], "caution": "Some of these results are doubtful; see the notes after them.", "values": {"sites": {"Sc": {"Vzz_1e21_V_per_m2": -0.76, "asymmetry": 0.81, "Vzz_axis": "along a", "isotope": "45Sc", "quadrupole_coupling_size_MHz": 4.04, "highest_NQR_line_MHz": 0.806}, "Hf": {"Vzz_1e21_V_per_m2": -3.29, "asymmetry": 0.29, "isotope": "177Hf", "quadrupole_coupling_size_MHz": 268, "highest_NQR_line_MHz": 56.9}, "Ge1": {"Vzz_1e21_V_per_m2": -12.8, "asymmetry": 0.13, "isotope": "73Ge", "quadrupole_coupling_size_MHz": 60.8, "highest_NQR_line_MHz": 10.1}, "Ge2": {"Vzz_1e21_V_per_m2": 11.6, "asymmetry": 0.7, "isotope": "73Ge", "quadrupole_coupling_size_MHz": 55.2, "highest_NQR_line_MHz": 8.83}, "Ge3": {"Vzz_1e21_V_per_m2": 11.3, "asymmetry": 0.74, "isotope": "73Ge", "quadrupole_coupling_size_MHz": 53.6, "highest_NQR_line_MHz": 8.52}, "Ge4": {"Vzz_1e21_V_per_m2": -11.9, "asymmetry": 0.09, "isotope": "73Ge", "quadrupole_coupling_size_MHz": 56.3, "highest_NQR_line_MHz": 9.37}}}, "structure": {"cell": {"a": 3.752, "b": 3.814, "c": 15.151}, "sites": [["Sc", "2a", 0, 0, 0], ["Hf", "2b", 0.5, 0, 0.2111], ["Ge", "2a", 0, 0, 0.3553], ["Ge", "2a", 0, 0, 0.6626], ["Ge", "2b", 0.5, 0, 0.5495], ["Ge", "2b", 0.5, 0, 0.8534]], "relaxed_in": "r²SCAN", "starting_structure": "a calculated one from the Materials Project"}, "ground_state": {"method": "r²SCAN", "program": "dft", "energy_above_hull_meV_per_atom": 0, "magnetic_order": "none"}, "notes_on_the_results": {"notes": ["At Hf, Ge1, Ge2, Ge3 and Ge4, a coarser mesh of k-points may change the gradient by up to a quarter, or by 0.04 × 10²¹ V/m² where it is small.", "Where the asymmetry is near 1, Vzz's sign and axis say little."]}, "run_times": {"this_property": ["r²SCAN single point with electric field gradients (6 atoms, 3,528 k-points): 28 s on 16 vCPUs (AMD EPYC).", "r²SCAN single point with electric field gradients (6 atoms, 1,728 k-points): 82 s on 4 vCPUs (AMD EPYC).", "Together these used 13 vCPU-minutes."]}}